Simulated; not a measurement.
{"formula": "Tl2HgI2Br2", "space_group": "Ama2", "property": "Bader charges", "method": {"name": "r²SCAN+rVV10, with Bader's analysis of the density", "program": "our DFT code", "known_error": "In our tests on over 100 crystals, our DFT code's and VASP's mean charges of an element differed by 0.01 e in the median, and by about 0.3 e at most, in perchlorates, where our DFT code's match a calculation with all the electrons."}, "notes": ["A Bader charge is not an oxidation state: in a salt it's usually smaller, and in an alloy it also counts how the atoms share the space.", "Our own script averages the atoms' charges, and gives any maximum of the density on a bond between two like atoms of a non-metal or metalloid to those atoms.", "The values leave out spin–orbit coupling.", "The remaining notes are on the crystal's structure and ground state.", "Without spin–orbit coupling, the gap in r²SCAN+rVV10 of a halide of Tl or Pb is typically about 10% too narrow.", "With spin–orbit coupling a gap in r²SCAN+rVV10 is usually too narrow, so it needn't be nearer the real one than the gap without."], "values": {"mean_charges_e": {"Tl": 0.66, "Hg": 0.54, "I": -0.37, "Br": -0.56}, "mean_basin_volumes_Å3": {"Tl": 31.5, "Hg": 25.1, "I": 44.7, "Br": 35.6}}, "structure": {"cell": {"a": 11.389, "b": 10.809, "c": 8.17}, "sites": [["Tl", "4a", 0, 0, 0], ["Tl", "4b", 0.25, 0.2177, 0.4558], ["Hg", "4b", 0.25, 0.2879, 0.9756], ["I", "8c", 0.0388, 0.3026, 0.1416], ["Br", "4b", 0.25, 0.0722, 0.803], ["Br", "4b", 0.25, 0.4628, 0.7387]], "relaxed_in": "r²SCAN+rVV10", "starting_structure": "a calculated one, made by putting other elements into a structure from the Materials Project or the Crystallography Open Database and relaxing it with the learned potential PET-OMat"}, "ground_state": {"method": "r²SCAN+rVV10", "program": "our DFT code", "energy_above_hull_meV_per_atom": 18, "magnetic_order": "none"}, "run_times": {"this_property": ["Our DFT code, r²SCAN+rVV10 single point with Bader charges (14 atoms, 96 k-points): 32 s on 16 vCPUs (Intel Xeon)."]}}